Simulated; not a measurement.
{"material": "amorphous SiO₂/largely crystalline HfO₂ with an oxide layer of 75% Li and 25% Al", "family": "dipole layers between amorphous silica and largely crystalline hafnia", "design": {"dopant": "Al", "codopant": "Li", "share": 75}, "added_cations_1e14_per_cm2": {"Al": 1.81, "Li": 5.44}, "method": "Learned potentials made this structure. NEP89 quenched the two films, and PET-MAD relaxed them, and then, with every mass set to 25 u, melted the middle of the stack at 5000 K, held it at 3200 K for 4.5 ps, cooled it to 1400 K in 9 ps and then to 100 K, and relaxed it. r²SCAN at 500 eV (PAW, Γ point, dipole correction) then relaxed it for up to 12 steps, towards 0.12 eV/Å. Atoms tagged 0 stayed where the potentials put them, and those tagged 2 moved as one body. The undoped stacks' and crystalline oxides' values were calculated beforehand in the DFT code, with the same PAW files. A threshold shift is the vacuum step of a blank, which is the same stack with a layer of HfO₂, less this stack's.", "check_against_measurements": "This method missed its check: for six elements, differences between mean shifts were 0.32 V off, where 0.25 was allowed and predicting no change gives 0.44. That supports a large change's direction, and not its size. The other quantities are unchecked. Measured with Al alone, in other stacks: +40 mV for each 10¹⁴/cm² (Suarez-Segovia et al., IEEE Electron Device Letters), and +0.12 V for 0.56 nm of its oxide (Zheng et al., IEEE Transactions on Electron Devices, 2022). No measured shift was compared for Li.", "limits": "There is no silicon channel, gate metal or fixed charge, and the layer was put at the interface by hand. The potentials have no explicit long-range electrostatics. PET-MAD's energies favour large dipoles more than r²SCAN's do, so it probably exaggerates differences between layers. The slab's free faces can set its gap. The melt's height is fixed by an assumed volume for each oxide, which the added thickness mostly repeats.", "note": "This is one small glass. Its step scatters from glass to glass by 0.6 to 1.2 V, depending on the layer, so only the mean of many is a prediction. A state's shares are as the DFT code divides it among the atoms, and another division would give other shares.", "zero_of_the_shifts": "The blank only adds HfO₂ to HfO₂, which should shift nothing, yet its vacuum step lies 0.26 ± 0.05 V from that of the stack with no layer, for an unknown cause. So the zero of these shifts is unsure by about that much, and those from the blank were mostly more negative than the measured ones.", "threshold_shift_of_all_cells_V": {"mean": -0.633, "standard_error": 0.081, "cells": 126, "mean_from_the_stack_with_no_layer": -0.372}, "r2SCAN": {"vacuum_step_hafnia_less_silica_eV": -1.188, "slab_gap_eV": 4.323, "highest_filled_state_shares": {"O": 0.95, "Si": 0.0, "Hf": 0.05, "Li": 0.0, "Al": 0.0}, "lowest_empty_state_shares": {"O": 0.38, "Si": 0.0, "Hf": 0.62, "Li": 0.01, "Al": 0.0}, "threshold_shift_V": -0.357, "largest_force_left_eV_per_angstrom": 0.073, "dopants": {"Al": {"effective_coordination_number": 4.37, "oxygen_bond_angstrom": 1.813, "share_of_its_oxygens_on_Si": 0.22, "share_of_its_oxygens_on_Hf": 0.78}, "Li": {"effective_coordination_number": 3.3, "oxygen_bond_angstrom": 1.98, "share_of_its_oxygens_on_Si": 0.33, "share_of_its_oxygens_on_Hf": 0.89}}, "Si_O_Si_bridges": 41, "oxygens_on_one_Si": 14, "O_O_bonds": 0}, "structure_from_the_learned_potentials": {"cell_angstrom": [10.5, 10.5, 28.0], "elements": "O Si Si Si O O O Si O O O O O O O Si O O Si Si O O Si O O Si O O Si O Si O Si O Si O O O Si O O O O O Si Si O O O Si O O O O Si O O Si O O O O O Si O Si O Si Si Si O O O O O Hf O Hf O O Hf Hf Hf Hf Hf O O O Hf O O O O Hf O Hf O O O O O O O O O O O O O Hf O Hf Hf O Hf Hf O O O O Hf Hf O O O Hf O O Hf O Hf Hf Hf O O O Hf O O O O Hf O O Li Al Li O Li O Li O O Li Li O O Al", "tags": "11101010011010101100010010001110100001111110111101101010100001010011101011112111111121212122222122121222122212212221111121112221112222112212212111111111111111", "positions_angstrom": [[5.249, 2.823, 15.234], [6.574, 9.902, 10.424], [1.023, 4.881, 11.404], [6.634, 8.382, 7.618], [4.677, 8.929, 14.14], [3.826, 2.789, 8.933], [9.385, 2.386, 9.977], [9.465, 2.589, 8.386], [0.504, 2.255, 7.922], [7.694, 7.085, 13.342], [0.403, 3.807, 12.439], [0.215, 10.23, 7.88], [5.157, 0.202, 10.43], [9.564, 5.928, 6.199], [7.771, 0.463, 10.666], [0.152, 10.073, 6.244], [0.785, 1.93, 14.533], [7.044, 2.964, 10.922], [8.408, 1.641, 5.949], [4.251, 2.934, 7.394], [5.741, 6.997, 7.62], [4.889, 0.766, 12.972], [5.97, 5.375, 7.541], [7.142, 5.053, 6.477], [6.829, 5.458, 11.603], [5.689, 0.572, 6.211], [8.088, 7.968, 7.075], [10.138, 7.206, 8.509], [1.364, 9.88, 11.154], [1.831, 5.952, 12.327], [6.289, 4.361, 10.558], [8.391, 1.663, 7.584], [3.476, 3.31, 10.405], [6.766, 9.087, 9.06], [2.854, 0.858, 6.257], [1.548, 0.157, 5.585], [4.211, 0.313, 5.541], [1.228, 0.618, 10.082], [10.281, 7.372, 10.131], [10.317, 1.697, 17.284], [4.706, 4.217, 10.901], [6.627, 8.803, 11.611], [2.079, 4.103, 10.439], [4.683, 4.481, 7.094], [8.018, 8.28, 12.279], [4.081, 0.56, 11.573], [5.704, 5.448, 14.114], [2.576, 6.915, 14.554], [3.076, 2.492, 6.332], [0.389, 5.352, 16.293], [3.12, 4.27, 13.903], [6.43, 4.784, 8.977], [9.01, 7.866, 11.041], [9.149, 4.119, 7.99], [7.034, 5.593, 13.23], [2.651, 0.53, 7.867], [0.037, 5.817, 10.552], [9.586, 7.378, 6.976], [9.504, 0.503, 5.551], [8.792, 3.213, 5.55], [6.974, 1.133, 5.36], [3.337, 2.013, 11.398], [6.045, 9.573, 6.706], [4.967, 10.493, 14.385], [5.433, 1.809, 7.248], [8.686, 4.574, 6.496], [0.515, 10.218, 12.451], [8.304, 1.932, 11.101], [2.163, 5.558, 13.842], [1.196, 0.878, 8.501], [8.964, 1.882, 12.59], [10.424, 8.464, 6.078], [3.695, 0.369, 15.426], [1.326, 4.87, 17.526], [1.234, 9.814, 15.206], [2.957, 8.72, 15.109], [10.271, 1.3, 20.824], [3.253, 3.908, 18.33], [5.033, 7.842, 18.967], [8.478, 2.579, 19.083], [8.398, 6.536, 17.433], [10.222, 3.47, 18.429], [9.839, 0.317, 13.953], [6.759, 9.115, 18.472], [6.771, 5.079, 22.213], [1.725, 7.792, 19.017], [5.022, 9.031, 22.577], [1.556, 2.846, 19.047], [5.023, 7.663, 21.107], [5.016, 2.642, 18.749], [3.267, 3.828, 20.627], [6.771, 6.547, 20.818], [10.274, 3.828, 20.63], [10.271, 5.077, 22.216], [3.269, 1.299, 20.822], [5.064, 1.555, 16.802], [5.018, 3.782, 22.578], [1.524, 9.028, 22.579], [4.954, 5.14, 18.799], [10.27, 6.547, 20.822], [1.972, 10.369, 17.812], [1.523, 3.781, 22.59], [1.52, 0.97, 22.639], [8.521, 0.974, 22.638], [9.164, 10.065, 15.764], [8.517, 6.226, 22.636], [6.778, 3.826, 20.63], [5.022, 0.972, 22.631], [8.157, 4.524, 13.73], [5.022, 2.413, 21.106], [6.778, 9.076, 20.624], [1.604, 1.121, 16.329], [1.52, 7.662, 21.104], [1.52, 6.224, 22.637], [8.522, 7.664, 21.105], [9.737, 3.43, 14.14], [8.722, 1.906, 15.049], [6.788, 5.315, 16.995], [0.807, 5.107, 14.722], [3.665, 8.012, 16.801], [10.271, 10.324, 22.21], [3.13, 8.976, 18.561], [8.17, 10.487, 18.147], [6.253, 0.34, 15.28], [3.273, 6.548, 20.822], [6.773, 10.328, 22.209], [10.273, 9.077, 20.623], [5.246, 10.404, 18.074], [6.828, 3.9, 18.477], [8.374, 7.778, 18.944], [1.52, 2.415, 21.113], [8.523, 2.417, 21.111], [3.27, 10.324, 22.209], [8.526, 3.782, 22.588], [10.194, 6.823, 16.479], [3.961, 5.041, 16.482], [3.27, 5.077, 22.214], [6.775, 1.299, 20.819], [8.698, 5.008, 18.643], [5.023, 6.224, 22.64], [8.524, 9.031, 22.58], [5.102, 6.492, 17.331], [3.27, 9.076, 20.622], [6.789, 7.841, 16.866], [9.997, 10.212, 19.092], [4.574, 4.364, 14.911], [7.521, 9.276, 15.067], [3.107, 2.405, 16.942], [6.907, 2.233, 14.636], [9.707, 4.213, 16.316], [2.05, 2.659, 13.148], [0.973, 8.446, 10.467], [2.947, 9.907, 11.623], [7.08, 1.262, 18.88], [10.438, 8.773, 16.175], [8.519, 9.448, 13.273], [7.022, 2.218, 17.18], [8.635, 1.059, 16.7]]}, "structure_after_r2SCAN": {"cell_angstrom": [10.5, 10.5, 28.0], "elements": "O Si Si Si O O O Si O O O O O O O Si O O Si Si O O Si O O Si O O Si O Si O Si O Si O O O Si O O O O O Si Si O O O Si O O O O Si O O Si O O O O O Si O Si O Si Si Si O O O O O Hf O Hf O O Hf Hf Hf Hf Hf O O O Hf O O O O Hf O Hf O O O O O O O O O O O O O Hf O Hf Hf O Hf Hf O O O O Hf Hf O O O Hf O O Hf O Hf Hf Hf O O O Hf O O O O Hf O O Li Al Li O Li O Li O O Li Li O O Al", "tags": "11101010011010101100010010001110100001111110111101101010100001010011101011112111111121212122222122121222122212212221111121112221112222112212212111111111111111", "positions_angstrom": [[5.395, 2.853, 15.104], [6.576, 9.941, 10.394], [1.057, 4.908, 11.334], [6.634, 8.382, 7.618], [4.718, 8.963, 13.981], [3.826, 2.789, 8.933], [9.396, 2.411, 9.972], [9.465, 2.589, 8.386], [0.504, 2.255, 7.922], [7.786, 7.125, 13.276], [0.473, 3.814, 12.357], [0.215, 10.23, 7.88], [5.163, 0.247, 10.351], [9.564, 5.928, 6.199], [7.775, 0.497, 10.624], [0.152, 10.073, 6.244], [0.891, 1.967, 14.432], [7.052, 2.988, 10.937], [8.408, 1.641, 5.949], [4.251, 2.934, 7.394], [5.741, 6.997, 7.62], [4.944, 0.819, 12.872], [5.97, 5.375, 7.541], [7.142, 5.053, 6.477], [6.866, 5.498, 11.554], [5.689, 0.572, 6.211], [8.088, 7.968, 7.075], [10.138, 7.206, 8.509], [1.402, 9.875, 11.115], [1.929, 5.966, 12.215], [6.299, 4.378, 10.552], [8.391, 1.663, 7.584], [3.483, 3.348, 10.38], [6.766, 9.087, 9.06], [2.854, 0.858, 6.257], [1.548, 0.157, 5.585], [4.211, 0.313, 5.541], [1.224, 0.629, 10.077], [10.294, 7.401, 10.114], [10.48, 1.744, 17.18], [4.717, 4.235, 10.9], [6.639, 8.868, 11.605], [2.094, 4.151, 10.336], [4.683, 4.481, 7.094], [8.051, 8.348, 12.235], [4.097, 0.605, 11.502], [5.8, 5.517, 14.061], [2.655, 6.946, 14.452], [3.076, 2.492, 6.332], [0.538, 5.408, 16.157], [3.232, 4.299, 13.802], [6.43, 4.784, 8.977], [9.022, 7.945, 10.982], [9.149, 4.119, 7.99], [7.126, 5.639, 13.166], [2.651, 0.53, 7.867], [0.019, 5.853, 10.566], [9.586, 7.378, 6.976], [9.504, 0.503, 5.551], [8.792, 3.213, 5.55], [6.974, 1.133, 5.36], [3.322, 2.048, 11.366], [6.045, 9.573, 6.706], [5.054, 10.512, 14.262], [5.433, 1.809, 7.248], [8.686, 4.574, 6.496], [0.564, 10.173, 12.42], [8.312, 1.955, 11.083], [2.275, 5.587, 13.725], [1.196, 0.878, 8.501], [9.004, 1.898, 12.552], [10.424, 8.464, 6.078], [3.806, 0.401, 15.317], [1.494, 4.93, 17.371], [1.342, 9.863, 15.112], [3.041, 8.749, 15.0], [10.468, 1.377, 20.671], [3.427, 3.97, 18.184], [5.23, 7.895, 18.813], [8.661, 2.644, 18.926], [8.567, 6.589, 17.294], [10.397, 3.537, 18.293], [9.915, 0.338, 13.899], [6.939, 9.166, 18.33], [6.968, 5.156, 22.059], [1.926, 7.845, 18.865], [5.219, 9.108, 22.424], [1.742, 2.919, 18.896], [5.219, 7.74, 20.953], [5.174, 2.706, 18.601], [3.463, 3.906, 20.474], [6.968, 6.624, 20.665], [10.471, 3.906, 20.476], [10.467, 5.155, 22.062], [3.466, 1.377, 20.668], [5.205, 1.59, 16.676], [5.215, 3.859, 22.424], [1.72, 9.105, 22.425], [5.139, 5.21, 18.652], [10.467, 6.625, 20.669], [2.148, 10.415, 17.676], [1.72, 3.858, 22.436], [1.717, 1.048, 22.486], [8.718, 1.051, 22.485], [9.271, 10.098, 15.706], [8.714, 6.303, 22.483], [6.975, 3.904, 20.476], [5.219, 1.049, 22.478], [8.252, 4.571, 13.652], [5.218, 2.49, 20.952], [6.975, 9.153, 20.47], [1.76, 1.175, 16.205], [1.717, 7.74, 20.951], [1.716, 6.302, 22.483], [8.718, 7.742, 20.951], [9.829, 3.467, 14.07], [8.839, 1.954, 14.996], [6.965, 5.366, 16.851], [0.916, 5.125, 14.587], [3.83, 8.052, 16.658], [10.468, 10.402, 22.056], [3.325, 9.035, 18.414], [8.337, 10.558, 18.071], [6.356, 0.342, 15.14], [3.469, 6.626, 20.669], [6.97, 10.405, 22.055], [10.47, 9.154, 20.469], [5.404, 10.442, 17.933], [7.003, 3.958, 18.321], [8.549, 7.837, 18.792], [1.717, 2.493, 20.96], [8.72, 2.494, 20.958], [3.467, 10.401, 22.055], [8.723, 3.86, 22.435], [10.354, 6.879, 16.335], [4.106, 5.081, 16.36], [3.467, 5.154, 22.06], [6.971, 1.376, 20.666], [8.856, 5.078, 18.517], [5.219, 6.302, 22.486], [8.721, 9.108, 22.426], [5.275, 6.538, 17.172], [3.467, 9.153, 20.468], [6.973, 7.907, 16.708], [10.195, 10.348, 18.964], [4.692, 4.383, 14.802], [7.628, 9.273, 15.026], [3.268, 2.456, 16.806], [7.032, 2.213, 14.507], [9.844, 4.278, 16.214], [2.104, 2.692, 13.063], [1.019, 8.446, 10.422], [2.986, 9.931, 11.562], [7.236, 1.322, 18.763], [10.575, 8.831, 16.106], [8.558, 9.507, 13.227], [7.168, 2.248, 17.056], [8.786, 1.116, 16.628]]}, "run_times": ["melt and quench of 2 cells with the learned potential PET-MAD, 64 runs (158 atoms): 1,994 to 8,509 s each on 4 vCPUs (AMD EPYC, Intel Xeon).", "r²SCAN relaxation, 126 runs (158 atoms): 89 to 1,089 s each on 16 vCPUs (AMD EPYC, Intel Xeon).", "HSE06 single point, 4 runs (158 atoms): 384 to 628 s each on 16 vCPUs (AMD EPYC, Intel Xeon)."]}